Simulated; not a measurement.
{"formula": "BaMnZnP", "space_group": "P4/nmm", "property": "altermagnetism and spin splitting", "method": {"name": "r²SCAN+rVV10", "program": "dft", "known_error": "Its classing of a given order agreed with a second analysis for all 137 antiferromagnets in our tests, so it is as sure as the calculated order and structure."}, "notes": ["In the calculated order, spins are opposed in all of the Mn–Mn pairs at 2.81 Å and in none at 3.97 Å. The real crystal's pattern can be another.", "The remaining notes are on the crystal's structure and ground state.", "r²SCAN+rVV10 can give a metal moments that are too large, or that the real one lacks, and can choose the wrong order."], "values": {"is_altermagnet": false, "largest_spin_moment_within_a_sphere_μB": 3.59}, "structure": {"origin_choice": 2, "cell": {"a": 3.974, "c": 12.067}, "sites": [["Ba", "2c", 0.25, 0.25, 0.2574], ["Mn", "2a", 0.75, 0.25, 0], ["Zn", "2b", 0.75, 0.25, 0.5], ["P", "2c", 0.25, 0.25, 0.8841]], "relaxed_in": "r²SCAN+rVV10", "starting_structure": "a calculated one from the Alexandria database"}, "ground_state": {"method": "r²SCAN+rVV10", "program": "dft", "energy_above_hull_meV_per_atom": 129, "magnetic_order": "antiferromagnetic"}, "notes_on_the_results": {"notes": ["It isn't an altermagnet, since an inversion takes one spin's atoms to the other's, which makes the two spins' bands the same at every k-point. None of the orders that were searched is one."]}}